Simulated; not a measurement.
{"formula": "TiCrRuGa", "space_group": "F-43m", "property": "magnetic moments under pressure", "method": {"name": "r²SCAN, from cells of slightly less and more volume with the shape and atoms relaxed, at 0 K", "program": "dft", "known_error": "In our tests of r²SCAN on three strongly magnetic metals, the net moment's fall with pressure was within 12% of the measured one in two of them, but three times too small in YFe₂, and in 29 crystals whose d ln m/d ln V was 1 or more, another meta-GGA found no magnetic order in half, and typically differed by a factor of two in the rest."}, "notes": ["The remaining notes are on the crystal's structure and ground state.", "r²SCAN can give a metal moments that are too large, or that the real one lacks, and can choose the wrong order."], "values": {"log_moment_slope_with_log_volume": 0.85, "hydrostatic_bulk_modulus_GPa": 180}, "structure": {"cell": {"a": 6.089}, "sites": [["Ti", "4a", 0, 0, 0], ["Cr", "4c", 0.25, 0.25, 0.25], ["Ru", "4d", 0.75, 0.75, 0.75], ["Ga", "4b", 0.5, 0.5, 0.5]], "relaxed_in": "r²SCAN", "starting_structure": "a calculated one from the Open Quantum Materials Database"}, "ground_state": {"method": "r²SCAN", "program": "dft", "energy_above_hull_meV_per_atom": 0, "magnetic_order": "ferromagnetic"}, "notes_on_the_results": {"notes": ["With 2% less and more volume (steps of 0.02 in ln V), and the shape and atoms relaxed, in the same magnetic order, the pressure changes by +3.77 and −3.44 GPa, which is a bulk modulus of 180 GPa.", "The integral of the spin density's size, which is 1.04 μB per atom, changes by −1.68% when squeezed and by +1.74% when stretched, so d ln m/d ln V is 0.85. The net moment changes by −0.002 and +0.002 μB per formula unit."]}, "run_times": {"this_property": ["r²SCAN relaxation in a fixed cell, 3 runs (4 atoms, 16×16×16 k-mesh, spin-polarised, 1 step): 8 to 15 s each on 16 vCPUs, summing to 31 s."]}}